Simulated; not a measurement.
{"formula": "CdSO4·H2O", "space_group": "P2_1/c", "property": "phonon spectrum", "method": {"name": "harmonic phonons by finite displacements in r²SCAN", "program": "The DFT code for the forces and phonopy 4.13 for the interpolation, with our own scripts for the force constants and sums", "known_error": "In our tests of r²SCAN on insulators without moments, the highest optical frequency at Γ, without any longitudinal shift, was typically 1.3% from the measured one (91 crystals) and the entropy at 298 K 1.2% (62), with nine in ten within about 6 and 4%, but one soft polar mode was 30% too low."}, "notes": ["The force constants are from frozen waves at 8 distinct wavevectors, on a superlattice that is at least 14 Å across.", "The LO–TO splitting is from Born charges and ε∞ found by perturbation theory with r²SCAN.", "The optical frequencies at Γ are without the shift of the longitudinal modes.", "The sums over the modes are given whether or not the crystal survives to each temperature, and leave out anharmonicity and thermal expansion.", "An instability between the calculated wavevectors could be missed, as could a weak one to a uniform strain.", "The Debye temperature is that of a Debye spectrum with the same mean frequency, and can lie far from the usual one, which rests on the sound waves.", "The dispersion's lines are in the reciprocal axes of the conventional cell, and run from Γ up to the wave that doubles the primitive cell. A point with * is interpolated, which is least sure for the lowest branches, and can make a real mode imaginary. At ζ = 0 the longitudinal modes have their shift for that direction. Only the lowest and the highest modes are listed, and … stands for the rest.", "Wavevectors q are in the reciprocal axes of the conventional cell.", "The remaining notes are on the crystal's structure and ground state.", "The gap in r²SCAN is typically 20 to 30% too narrow, by our tests."], "structure": {"cell": {"a": 7.646, "b": 7.438, "c": 8.168, "beta": 122.5}, "sites": [["Cd", "4e", 0.2162, 0.2389, 0.4547], ["H", "4e", 0.2071, 0.5199, 0.6908], ["H", "4e", 0.4267, 0.0696, 0.3003], ["S", "4e", 0.2562, 0.6185, 0.2425], ["O", "4e", 0.1135, 0.7356, 0.6148], ["O", "4e", 0.1328, -0.0001, 0.7885], ["O", "4e", 0.2771, 0.098, 0.235], ["O", "4e", 0.3302, 0.5142, 0.1349], ["O", "4e", 0.4351, 0.6979, 0.4161]], "relaxed_in": "r²SCAN", "starting_structure": "a calculated one from the Materials Project"}, "values": {"has_imaginary_modes": false, "highest_frequency_cm-1": 3344, "optical_frequencies_at_gamma_cm-1": [53, 68, 70, 71, 73, 83, 90, 93, 95, 98, 99, 109, 111, 115, 118, 119, 121, 128, 145, 146, 155, 170, 174, 177, 189, 194, 196, 203, 203, 229, 239, 244, 257, 260, 267, 269, 275, 283, 289, 290, 293, 323, 323, 333, 335, 405, 408, 411, 414, 491, 505, 509, 517, 579, 581, 583, 592, 600, 600, 601, 606, 633, 641, 641, 648, 678, 682, 691, 694, 873, 876, 883, 886, 929, 936, 968, 968, 981, 986, 992, 998, 1040, 1058, 1058, 1070, 1071, 1089, 1094, 1110, 1170, 1176, 1177, 1180, 1654, 1657, 1663, 1667, 3229, 3235, 3242, 3251, 3287, 3291, 3295, 3304], "highest_longitudinal_frequency_at_gamma_cm-1": 3344, "frequencies_at_zone_boundary_cm-1": {"q = (1/2, 0, 0)": [36, 38, 53, 53, 62, 63, 68, 77, 81, 92, 96, 98, 99, 110, 112, 115, 120, 124, 126, 131, 141, 141, 142, 151, 171, 172, 174, 199, 203, 206, 213, 222, 224, 234, 241, 244, 259, 260, 274, 275, 278, 286, 286, 299, 320, 324, 335, 337, 406, 408, 409, 414, 500, 505, 505, 511, 581, 583, 585, 591, 595, 601, 605, 606, 639, 642, 648, 653, 678, 687, 688, 699, 871, 872, 884, 884, 932, 935, 962, 971, 985, 986, 990, 1001, 1047, 1052, 1064, 1071, 1081, 1100, 1107, 1118, 1172, 1172, 1179, 1220, 1653, 1656, 1662, 1672, 3229, 3237, 3238, 3283, 3290, 3296, 3302, 3306], "q = (1/2, 1/2, 0)": [44, 44, 50, 50, 57, 57, 82, 82, 88, 88, 99, 99, 103, 103, 107, 107, 118, 118, 124, 124, 133, 133, 166, 166, 170, 170, 188, 188, 206, 206, 225, 225, 239, 239, 239, 239, 260, 260, 265, 265, 279, 279, 292, 292, 320, 320, 332, 332, 406, 406, 412, 412, 500, 500, 507, 507, 580, 580, 588, 588, 599, 599, 604, 604, 644, 644, 650, 650, 684, 684, 690, 690, 871, 871, 884, 884, 934, 934, 966, 966, 986, 986, 997, 997, 1049, 1049, 1068, 1068, 1092, 1092, 1114, 1114, 1160, 1160, 1210, 1210, 1654, 1654, 1669, 1669, 3232, 3232, 3251, 3251, 3294, 3294, 3319, 3319], "q = (0, 1/2, 0)": [44, 44, 49, 49, 64, 64, 79, 79, 87, 87, 93, 93, 100, 100, 107, 107, 120, 120, 124, 124, 140, 140, 160, 160, 164, 164, 177, 177, 209, 209, 229, 229, 234, 234, 238, 238, 256, 256, 276, 276, 285, 285, 298, 298, 317, 317, 330, 330, 408, 408, 411, 411, 500, 500, 510, 510, 581, 581, 586, 586, 600, 600, 606, 606, 636, 636, 645, 645, 682, 682, 693, 693, 873, 873, 885, 885, 931, 931, 969, 969, 984, 984, 995, 995, 1053, 1053, 1070, 1070, 1094, 1094, 1119, 1119, 1165, 1165, 1196, 1196, 1660, 1660, 1665, 1665, 3233, 3233, 3241, 3241, 3290, 3290, 3329, 3329], "q = (1/2, 1/2, 1/2)": [46, 46, 66, 66, 70, 70, 83, 83, 84, 84, 95, 95, 105, 105, 110, 110, 115, 115, 122, 122, 144, 144, 152, 152, 161, 161, 190, 190, 214, 214, 219, 219, 235, 235, 239, 239, 253, 253, 267, 267, 284, 284, 289, 289, 329, 329, 329, 329, 407, 407, 411, 411, 498, 498, 509, 509, 582, 582, 586, 586, 600, 600, 603, 603, 644, 644, 649, 649, 679, 679, 689, 689, 874, 874, 885, 885, 942, 942, 968, 968, 990, 990, 991, 991, 1053, 1053, 1063, 1063, 1091, 1091, 1114, 1114, 1167, 1167, 1202, 1202, 1661, 1661, 1663, 1663, 3237, 3237, 3243, 3243, 3292, 3292, 3322, 3322], "q = (0, 0, 1/2)": [47, 47, 56, 56, 68, 68, 72, 72, 84, 84, 88, 88, 99, 99, 109, 109, 120, 120, 125, 125, 130, 130, 152, 152, 163, 163, 178, 178, 213, 213, 217, 217, 229, 229, 250, 250, 265, 265, 269, 269, 285, 285, 293, 293, 329, 329, 330, 330, 406, 406, 412, 412, 498, 498, 514, 514, 581, 581, 591, 591, 598, 598, 605, 605, 635, 635, 646, 646, 688, 688, 691, 691, 880, 880, 885, 885, 939, 939, 967, 967, 988, 988, 992, 992, 1046, 1046, 1068, 1068, 1080, 1080, 1118, 1118, 1172, 1172, 1198, 1198, 1653, 1653, 1668, 1668, 3230, 3230, 3251, 3251, 3289, 3289, 3299, 3299], "q = (1/2, 0, 1/2)": [54, 54, 60, 60, 65, 65, 77, 77, 84, 84, 94, 94, 101, 101, 106, 106, 119, 119, 127, 127, 143, 143, 144, 144, 174, 174, 194, 194, 199, 199, 201, 201, 239, 239, 242, 242, 257, 257, 267, 267, 285, 285, 303, 303, 330, 330, 330, 330, 406, 406, 412, 412, 498, 498, 511, 511, 581, 581, 587, 587, 602, 602, 603, 603, 645, 645, 648, 648, 677, 677, 690, 690, 875, 875, 886, 886, 943, 943, 969, 969, 987, 987, 996, 996, 1048, 1048, 1066, 1066, 1093, 1093, 1119, 1119, 1176, 1176, 1187, 1187, 1657, 1657, 1664, 1664, 3232, 3232, 3263, 3263, 3291, 3291, 3299, 3299], "q = (0, 1/2, 1/2)": [56, 56, 57, 57, 75, 75, 75, 75, 80, 80, 90, 90, 101, 101, 108, 108, 120, 120, 124, 124, 145, 145, 152, 152, 177, 177, 182, 182, 203, 203, 210, 210, 241, 241, 243, 243, 262, 262, 266, 266, 290, 290, 290, 290, 324, 324, 325, 325, 406, 406, 411, 411, 502, 502, 508, 508, 581, 581, 587, 587, 602, 602, 604, 604, 639, 639, 643, 643, 688, 688, 692, 692, 879, 879, 884, 884, 937, 937, 967, 967, 988, 988, 991, 991, 1054, 1054, 1071, 1071, 1082, 1082, 1122, 1122, 1163, 1163, 1200, 1200, 1654, 1654, 1668, 1668, 3232, 3232, 3244, 3244, 3295, 3295, 3311, 3311]}, "dispersion_cm-1": {"(ζ, 0, 0)": {"ζ = 0": [0, 0, 0, 53, 70, 71, 72, 73, 83, 90, 93, 95, 98, 99, 109, 111, 115, "…", 3287, 3291, 3295, 3295, 3312], "ζ = 1/4*": [25, 26, 50, 64, 64, 68, 71, 75, 78, 89, 95, 96, 98, 104, 107, "…", 3285, 3290, 3296, 3299, 3309], "ζ = 1/2": [36, 38, 53, 53, 62, 63, 68, 77, 81, 92, 96, 98, 99, 110, 112, "…", 3283, 3290, 3296, 3302, 3306]}, "(0, ζ, 0)": {"ζ = 0": [0, 0, 0, 53, 68, 70, 71, 73, 84, 90, 93, 95, 98, 99, 109, 115, 115, "…", 3251, 3287, 3291, 3304, 3344], "ζ = 1/4*": [23, 29, 47, 54, 63, 68, 71, 79, 87, 88, 90, 94, 100, 102, 108, "…", 3248, 3289, 3290, 3314, 3340], "ζ = 1/2": [44, 44, 49, 49, 64, 64, 79, 79, 87, 87, 93, 93, 100, 100, 107, 107, 120, 120, 124, 124, 140, 140, 160, 160, 164, 164, 177, 177, 209, 209, "…", 1665, 1665, 3233, 3233, 3241, 3241, 3290, 3290, 3329, 3329]}, "(0, 0, ζ)": {"ζ = 0": [0, 0, 0, 53, 70, 71, 73, 76, 83, 90, 93, 95, 99, 109, 109, 111, 115, "…", 3256, 3287, 3291, 3295, 3305], "ζ = 1/4*": [24, 29, 36, 59, 69, 70, 74, 76, 80, 86, 91, 96, 99, 102, 108, "…", 3255, 3288, 3291, 3296, 3303], "ζ = 1/2": [47, 47, 56, 56, 68, 68, 72, 72, 84, 84, 88, 88, 99, 99, 109, 109, 120, 120, 125, 125, 130, 130, 152, 152, 163, 163, 178, 178, 213, 213, "…", 1668, 1668, 3230, 3230, 3251, 3251, 3289, 3289, 3299, 3299]}}, "density_of_states": {"bin_width_cm-1": 200, "percent_of_modes": [26, 18, 12, 10, 11, 10, 1, 0, 4, 0, 0, 0, 0, 0, 0, 0, 7]}, "mean_frequency_cm-1": 737, "mean_frequency_by_element_cm-1": {"Cd": 117, "H": 1699, "S": 677, "O": 488}, "debye_temperature_of_the_mean_frequency_K": 1414, "widest_gap_cm-1": 1557, "branch_groups": [{"branches": 44, "range_cm-1": [0, 303], "kinetic_energy_percent": {"O": 63, "Cd": 26}}, {"branches": 4, "range_cm-1": [317, 337], "kinetic_energy_percent": {"O": 82}}, {"branches": 4, "range_cm-1": [405, 414], "kinetic_energy_percent": {"O": 99}}, {"branches": 4, "range_cm-1": [491, 518], "kinetic_energy_percent": {"O": 97}}, {"branches": 8, "range_cm-1": [579, 607], "kinetic_energy_percent": {"O": 75, "S": 23}}, {"branches": 4, "range_cm-1": [633, 659], "kinetic_energy_percent": {"O": 72, "S": 19}}, {"branches": 4, "range_cm-1": [676, 699], "kinetic_energy_percent": {"H": 82, "O": 16}}, {"branches": 4, "range_cm-1": [871, 887], "kinetic_energy_percent": {"H": 95}}, {"branches": 4, "range_cm-1": [929, 971], "kinetic_energy_percent": {"H": 73, "O": 25}}, {"branches": 4, "range_cm-1": [981, 1001], "kinetic_energy_percent": {"O": 81, "H": 16}}, {"branches": 12, "range_cm-1": [1040, 1227], "kinetic_energy_percent": {"O": 55, "S": 42}}, {"branches": 4, "range_cm-1": [1652, 1672], "kinetic_energy_percent": {"H": 94}}, {"branches": 8, "range_cm-1": [3229, 3344], "kinetic_energy_percent": {"H": 94}}], "zero_point_energy_meV_per_atom": 137.0, "vibrational_free_energy_meV_per_atom": {"50 K": 137, "100 K": 135, "200 K": 126, "298 K": 111, "600 K": 39, "1000 K": -104}, "vibrational_entropy_J_per_K_mol_atoms": {"50 K": 1.9, "100 K": 5.4, "200 K": 11.7, "298 K": 16.8, "600 K": 28.7, "1000 K": 39.3}, "isochoric_heat_capacity_J_per_K_mol_atoms": {"50 K": 3.4, "100 K": 7.0, "200 K": 11.4, "298 K": 14.4, "600 K": 19.4, "1000 K": 21.8}, "isochoric_specific_heat_at_298_K_J_per_g_K": 0.572, "mean_on_site_force_constant_N_per_m": {"Cd": 138, "H": 245, "S": 1211, "O": 393}, "rms_displacement_along_one_axis_at_298_K_Å": {"Cd": 0.111, "H": 0.164, "S": 0.097, "O": 0.126}, "rms_displacement_along_one_axis_at_0_K_Å": {"Cd": 0.042, "H": 0.13, "S": 0.045, "O": 0.066}, "rms_displacement_by_axis_at_298_K_Å": {"Cd": {"a": 0.1, "b": 0.113, "c": 0.114}, "H": {"a": 0.158, "b": 0.16, "c": 0.18}, "S": {"a": 0.087, "b": 0.092, "c": 0.112}, "O": {"a": 0.112, "b": 0.124, "c": 0.139}}}, "measured": ["Measured: heat capacity 32.16 cal/(mol K) for CdSO4(H2O)1 (298 K).", "Measured: heat capacity 134.6 J/(mol K) for CdSO4(H2O), or 14.96 J/(K·mol of atoms) (monoclinic).", "Measured: standard entropy 154 J/(mol K) for CdSO4(H2O) (monoclinic, 298 K).", "Measured: standard entropy 154 J/(mol K) for CdSO4(H2O), or 17.11 J/(K·mol of atoms) (monoclinic, 298 K)."], "ground_state": {"method": "r²SCAN", "program": "dft", "energy_above_hull_meV_per_atom": 0, "magnetic_order": "none"}, "notes_on_the_results": {"notes": ["The zone's boundary is listed only where a wave doubles the cell. The softest mode there has 68% of its kinetic energy on Cd and 23% on O, and moves the atoms mostly along c. Cd moves furthest."]}, "run_times": {"this_property": ["r²SCAN single point (36 atoms, 32 k-points): 28 s on 4 vCPUs (AMD EPYC).", "r²SCAN single point, 247 runs: from 8 s (36 atoms, 32 k-points) to 24 s (72 atoms, 16 k-points) on 16 vCPUs, summing to 72 min.", "r²SCAN DFPT permittivity and Born charges with their ground state (36 atoms, 3×3×3 k-mesh, further k-points of its own for the field's response): 23 s on 16 vCPUs (AMD EPYC).", "phonopy, phonon spectrum and thermal properties from given force constants (36 atoms): 18 s on 4 vCPUs (AMD EPYC).", "phonopy, phonon density of states from given force constants (36 atoms): 8 s on 4 vCPUs (AMD EPYC).", "phonopy, phonon dispersion from given force constants (36 atoms): 4 s on 4 vCPUs (AMD EPYC).", "Together these used 19 vCPU-hours."]}}